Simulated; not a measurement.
{"formula": "Ho2O2Se", "space_group": "P-3m1", "property": "Seebeck coefficient against doping and temperature", "of": {"carriers": "electrons"}, "method": {"name": "Boltzmann equation at a constant relaxation time, on r²SCAN's bands with spin–orbit coupling", "program": "VASP 6.6.1 and BoltzTraP2 26.3.1", "known_error": "In our only tests with gaps over 1 eV in r²SCAN, on three oxides and TiCoSb, whose gaps reach 2.2 eV, it fell short of all 14 measured coefficients, typically by a third."}, "notes": ["The bands are VASP's, with its own PAW files, since our DFT code can't give spin–orbit coupling with the PAW files that we made to hold 4f in the core. So their gap without the coupling can differ from the ground state's.", "BoltzTraP2 interpolated the bands from 134 k-points that symmetry leaves distinct, and misses further points near the edges by about 1 meV.", "Each mass is that of one parabolic band with as many electrons and the same conductivity or Seebeck coefficient.", "The values without an axis are for grains of all orientations side by side.", "While one sign of carrier conducts, the coefficient depends on how the relaxation time changes with energy, and not on its length. The second set of values has scattering in proportion to the density of states, which in doped crystals missed measurements by more, nearly always falling short, and sometimes had the wrong sign.", "The highest power factor is sought among the dopings of 10¹⁷ to 10²¹ per cm³ that give the coefficient the carriers' own sign, and leave the Fermi level within 0.5 eV of the gap.", "Doping only moves the Fermi level in the static crystal's bands, which is crude at 10²¹ per cm³. Phonon drag and polarons are left out, and whether the crystal can be so doped or so heated isn't calculated.", "The remaining notes are on the crystal's structure and ground state.", "Ho is calculated as trivalent, with its 4f electrons held in the core, so their moment and levels are left out. Its PAW file is pslibrary's, regenerated with an added f projector that was set by agreement with VASP.", "The gap in r²SCAN is usually too narrow, but the 4f levels that are left out, above all Pr's and Tb's, can really lie inside a wide gap, and make the real one narrower still."], "structure": {"cell": {"a": 3.8, "c": 6.754}, "sites": [["Ho", "2d", "1/3", "2/3", 0.2915], ["O", "2d", "1/3", "2/3", 0.6253], ["Se", "1a", 0, 0, 0]], "relaxed_in": "r²SCAN", "starting_structure": "a measured one from the Crystallography Open Database"}, "values": {"net_doping_per_cm3": [1e+18, 1e+19, 1e+20, 1e+21], "seebeck_coefficient_microvolt_per_K": {"300 K": [-492, -296, -124, -38], "600 K": [-589, -392, -205, -73], "900 K": [-650, -452, -260, -104]}, "seebeck_coefficient_with_scattering_by_density_of_states_microvolt_per_K": {"300 K": [-440, -247, -85, -17], "600 K": [-530, -333, -149, -33], "900 K": [-584, -386, -196, -50]}, "seebeck_coefficient_by_axis_microvolt_per_K": {"a": {"300 K": [-492, -296, -123, -37], "600 K": [-588, -391, -204, -72], "900 K": [-648, -451, -259, -102]}, "c": {"300 K": [-492, -297, -125, -39], "600 K": [-591, -394, -208, -76], "900 K": [-653, -456, -264, -108]}}, "conductivity_over_relaxation_time_1e18_per_ohm_m_s": {"300 K": [0.045, 0.45, 4.4, 39], "600 K": [0.043, 0.43, 4.2, 38], "900 K": [0.041, 0.41, 4.0, 36]}, "conductivity_over_relaxation_time_by_axis_1e18_per_ohm_m_s": {"a": {"300 K": [0.049, 0.49, 4.8, 42], "600 K": [0.047, 0.47, 4.6, 40], "900 K": [0.045, 0.45, 4.4, 39]}, "c": {"300 K": [0.036, 0.36, 3.5, 33], "600 K": [0.035, 0.35, 3.5, 32], "900 K": [0.034, 0.34, 3.4, 31]}}, "fermi_level_above_the_conduction_band_bottom_eV": {"300 K": [-0.08, -0.02, 0.07, 0.31], "600 K": [-0.22, -0.1, 0.04, 0.3], "900 K": [-0.39, -0.21, -0.01, 0.28]}, "conductivity_mass_in_electron_masses": {"300 K": [0.63, 0.63, 0.65, 0.73], "600 K": [0.66, 0.66, 0.67, 0.75], "900 K": [0.69, 0.69, 0.7, 0.78]}, "seebeck_mass_in_electron_masses": {"300 K": [0.99, 0.99, 1.0, 1.3], "600 K": [1.1, 1.1, 1.1, 1.3], "900 K": [1.1, 1.1, 1.1, 1.3]}, "highest_power_factor_over_relaxation_time_1e10_W_per_m_K2_s": {"300 K": 6.7, "600 K": 22, "900 K": 40}, "doping_at_that_power_factor_per_cm3": {"300 K": 1e+20, "600 K": 4e+20, "900 K": 7e+20}, "seebeck_coefficient_at_that_power_factor_microvolt_per_K": {"300 K": -124, "600 K": -110, "900 K": -128}, "gap_of_these_bands_eV": 2.37}, "ground_state": {"method": "r²SCAN", "program": "our DFT code", "energy_above_hull_meV_per_atom": 0, "magnetic_order_without_4f_moments": "none"}, "notes_on_the_results": {"notes": ["The bands have a gap of 2.37 eV, against a gap of 2.54 eV without spin–orbit coupling. The 4f electrons of Ho are held in the core. That leaves out their moments, which would scatter the carriers, and their levels, which may lie in the gap and trap them.", "Within 0.3 eV of their bottom, the conduction bands have minima at K (2 valleys) and at Γ (one valley, 0.15 eV higher). Valleys with a barrier of under 15 meV between them count as one.", "The remaining notes are on the crystal's structure and ground state.", "An estimate puts this formula's other structure higher. It rests on a stored DFT result in VASP's r²SCAN+rVV10, shifted by a fit to the scale of our DFT code's r²SCAN. Only the shift depends on a structure that a learned potential relaxed."]}, "run_times": {"this_property": ["VASP, r²SCAN single point, 2 runs (5 atoms): 19 s (75 k-points, light settings) and 25 s (288 k-points) on 4 vCPUs (AMD EPYC).", "VASP, r²SCAN single point with band energies (5 atoms, 144 k-points, bands at 131 k-points): 88 s on 4 vCPUs (AMD EPYC).", "VASP, r²SCAN+SOC single point with band energies, 3 runs (5 atoms, 144 k-points): from 1.9 min (bands at 11 k-points) to 3.4 min (bands at 90 k-points) on 16 vCPUs, summing to 8.3 min.", "BoltzTraP2, band interpolation and Boltzmann transport (5 atoms, 4 bands, 134 irreducible k-points): 6 s on 4 vCPUs (AMD EPYC).", "BoltzTraP2, band interpolation and search for valleys (5 atoms, 4 bands, 134 irreducible k-points): 3 s on 4 vCPUs (AMD EPYC).", "Together these used 2.4 vCPU-hours."]}}